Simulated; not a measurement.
{"formula": "BiFeF6", "space_group": "R-3", "property": "altermagnetism and spin splitting", "method": {"name": "r²SCAN+U (U = 2.5 eV on Fe)", "program": "dft", "known_error": "Its classing of a given order agreed with a second analysis for all 137 antiferromagnets in our tests, so it is as sure as the calculated order and structure."}, "notes": ["The values leave out spin–orbit coupling.", "The remaining notes are on the crystal's structure and ground state.", "In our tests on five chlorides and bromides, the gap in r²SCAN with a U was up to 1.5 eV too narrow. We have tested no fluoride, whose gap may be several eV too narrow.", "r²SCAN+U can choose the wrong magnetic order, or give one to a crystal that really has none."], "values": {"is_altermagnet": false, "largest_spin_moment_within_a_sphere_μB": 4.1}, "structure": {"cell": {"a": 5.344, "c": 14.754}, "sites": [["Bi", "3a", 0, 0, 0], ["Fe", "3b", 0, 0, 0.5], ["F", "18f", 0.0324, 0.3788, 0.2435]], "relaxed_in": "r²SCAN+U (U = 2.5 eV on Fe)", "starting_structure": "a calculated one, made by putting other elements into a structure from the Materials Project or the Crystallography Open Database and relaxing it with the learned potential PET-OMat"}, "ground_state": {"method": "r²SCAN+U", "program": "dft", "energy_above_hull_meV_per_atom": 54, "magnetic_order": "antiferromagnetic"}, "notes_on_the_results": {"notes": ["In the calculated order, spins are opposed in 2/3 of the Fe–Fe pairs at 5.34 Å and in 1/3 at 5.81 Å. The real crystal's pattern can be another.", "It isn't an altermagnet, since a translation takes one spin's atoms to the other's, which makes the two spins' bands the same at every k-point. None of the orders that were searched is one."]}}